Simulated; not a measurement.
{"material": "amorphous SiO₂/largely crystalline HfO₂ with an oxide layer of 75% Ce and 25% Dy", "family": "dipole layers between amorphous silica and largely crystalline hafnia", "design": {"dopant": "Ce", "codopant": "Dy", "share": 25}, "added_cations_1e14_per_cm2": {"Ce": 5.44, "Dy": 1.81}, "method": "Learned potentials made this structure. NEP89 quenched the two films, and PET-MAD relaxed them, and then, with every mass set to 25 u, melted the middle of the stack at 5000 K, held it at 3200 K for 4.5 ps, cooled it to 1400 K in 9 ps and then to 100 K, and relaxed it. r²SCAN in our DFT code at 500 eV (PAW, Γ point, dipole correction) then relaxed it for up to 12 steps, towards 0.12 eV/Å. Atoms tagged 0 stayed where the potentials put them, and those tagged 2 moved as one body. The undoped stacks' and crystalline oxides' values were calculated beforehand in our DFT code, with the same PAW files. A threshold shift is the vacuum step of a blank, which is the same stack with a layer of HfO₂, less this stack's. The learned potential is poor for open 4f shells, so it melted Y in place of Dy, and only the DFT relaxation tells the two apart. There Dy is trivalent, with its 4f electrons held in the core, so their levels are left out of the gap.", "check_against_measurements": "This method missed its check: for six elements, differences between mean shifts were 0.32 V off, where 0.25 was allowed and predicting no change gives 0.44. That supports a large change's direction, and not its size. The other quantities are unchecked. No measured shift was compared for Ce. Measured with Dy alone, in other stacks: about −0.25 V from a 1 nm cap, of which an unknown share reached the interface (Van Elshocht et al., Journal of Vacuum Science and Technology B 27, 209, 2009).", "limits": "There is no silicon channel, gate metal or fixed charge, and the layer was put at the interface by hand. The potentials have no explicit long-range electrostatics. PET-MAD's energies favour large dipoles more than r²SCAN's do, so it probably exaggerates differences between layers. The slab's free faces can set its gap. The melt's height is fixed by an assumed volume for each oxide, which the added thickness mostly repeats.", "note": "This is one small glass. Its step scatters from glass to glass by 0.6 to 1.2 V, depending on the layer, so only the mean of many is a prediction. A state's shares are as our DFT code divides it among the atoms, and another division would give other shares.", "caution": "Some of these results are doubtful; see the notes after them.", "zero_of_the_shifts": "The blank only adds HfO₂ to HfO₂, which should shift nothing, yet its vacuum step lies 0.26 ± 0.05 V from that of the stack with no layer, for an unknown cause. So the zero of these shifts is unsure by about that much, and those from the blank were mostly more negative than the measured ones.", "threshold_shift_of_all_cells_V": {"mean": -0.391, "standard_error": 0.057, "cells": 126, "mean_from_the_stack_with_no_layer": -0.13}, "r2SCAN": {"vacuum_step_hafnia_less_silica_eV": 0.397, "slab_gap_eV": 0.585, "highest_filled_state_shares": {"O": 0.91, "Si": 0.0, "Hf": 0.03, "Ce": 0.06, "Dy": 0.0}, "lowest_empty_state_shares": {"O": 0.03, "Si": 0.0, "Hf": 0.0, "Ce": 0.97, "Dy": 0.0}, "threshold_shift_V": -0.851, "largest_force_left_eV_per_angstrom": 0.096, "dopants": {"Ce": {"effective_coordination_number": 4.6, "oxygen_bond_angstrom": 2.211, "share_of_its_oxygens_on_Si": 0.3, "share_of_its_oxygens_on_Hf": 0.67}, "Dy": {"effective_coordination_number": 5.14, "oxygen_bond_angstrom": 2.245, "share_of_its_oxygens_on_Si": 0.55, "share_of_its_oxygens_on_Hf": 0.36}}, "Si_O_Si_bridges": 41, "oxygens_on_one_Si": 14, "O_O_bonds": 0}, "structure_from_the_learned_potentials": {"cell_angstrom": [10.5, 10.5, 30.0], "elements": "O O Si Si Si O O O Si O O Si O O Si O Si O Si Si O O O O O Si O Si O O O O Si O Si Si O O Si O O O O Si O O O O O O Si O O Si O O O O O O Si O Si O Si Si O O O Si Si O O O O O O O Hf O O Hf O Hf O Hf Hf O Hf O Hf Hf O O Hf O O O Hf O O O O O O Hf O O Hf O O Hf O O Hf O Hf O Hf O Hf Hf Hf O Hf O Hf O O O Hf O O O O O O O O O Hf O O Hf O O Ce O Ce O O O O Ce O O O Ce O Ce O O O Ce O Dy Dy", "tags": "11100011100110011011101000011110000000100010011110101111001111101011100022111121112122111221121122212221122111211111211112212211121212112211111211111111111111111111111", "positions_angstrom": [[1.184, 0.802, 13.712], [9.721, 0.821, 10.639], [0.781, 6.201, 11.371], [5.177, 0.056, 7.061], [10.236, 8.836, 7.447], [8.065, 0.122, 8.76], [5.324, 2.54, 15.579], [1.614, 2.344, 10.443], [10.059, 0.989, 13.937], [1.141, 4.42, 7.84], [4.697, 5.555, 5.88], [5.07, 3.312, 14.148], [9.121, 10.311, 13.314], [2.021, 5.082, 5.476], [1.091, 3.98, 6.274], [2.748, 9.182, 13.425], [5.838, 8.237, 12.1], [6.965, 6.523, 7.024], [9.112, 10.068, 9.86], [4.596, 4.036, 9.393], [1.122, 6.249, 9.75], [5.476, 10.496, 8.624], [8.143, 6.772, 9.432], [4.266, 1.364, 6.662], [8.49, 2.088, 7.031], [3.159, 6.142, 6.006], [2.283, 10.496, 5.69], [5.175, 0.075, 10.198], [0.639, 4.633, 11.805], [3.514, 3.656, 14.019], [4.335, 0.867, 18.01], [9.384, 10.019, 6.651], [2.674, 8.983, 6.204], [4.204, 9.258, 6.781], [2.622, 1.268, 6.674], [8.585, 3.684, 6.687], [8.774, 4.814, 7.868], [2.877, 6.382, 7.593], [2.784, 1.628, 9.61], [6.706, 0.15, 6.454], [2.934, 7.616, 5.322], [1.292, 8.655, 7.036], [8.116, 8.102, 14.624], [8.154, 0.487, 7.182], [1.854, 2.555, 6.096], [8.418, 9.012, 10.851], [3.268, 4.933, 9.618], [5.651, 2.432, 12.923], [5.491, 3.834, 10.711], [9.471, 7.399, 7.254], [6.344, 2.665, 11.482], [7.084, 4.106, 6.096], [3.101, 8.826, 17.642], [7.804, 9.596, 14.034], [6.198, 1.21, 10.764], [5.373, 9.081, 10.789], [10.009, 3.853, 5.841], [5.543, 4.683, 8.244], [3.619, 0.514, 10.457], [9.755, 6.822, 11.54], [8.366, 7.398, 10.903], [6.128, 4.563, 14.363], [2.16, 10.238, 14.523], [2.164, 1.002, 8.234], [3.037, 7.591, 13.356], [2.068, 5.464, 8.656], [3.323, 0.599, 15.245], [3.956, 2.61, 9.017], [9.968, 2.513, 13.26], [8.352, 6.4, 7.886], [6.032, 5.204, 6.77], [10.206, 9.215, 9.027], [9.345, 3.334, 23.033], [1.839, 10.195, 22.414], [7.08, 0.931, 20.282], [7.454, 6.335, 19.42], [7.006, 7.101, 11.76], [10.27, 5.524, 18.558], [3.282, 8.595, 22.863], [1.168, 1.235, 17.198], [1.926, 1.695, 20.98], [7.826, 9.808, 19.152], [9.924, 8.678, 24.678], [5.937, 3.726, 22.016], [1.87, 1.6, 24.339], [3.051, 1.558, 22.676], [7.155, 7.455, 16.261], [4.984, 5.733, 21.786], [3.906, 7.193, 16.705], [4.099, 3.377, 22.829], [8.656, 1.416, 22.829], [0.489, 0.126, 20.79], [8.095, 5.634, 16.168], [6.78, 4.751, 23.574], [5.988, 10.369, 21.758], [5.682, 9.108, 19.632], [9.736, 7.028, 22.792], [7.182, 7.741, 24.604], [5.907, 6.615, 23.653], [9.914, 3.035, 18.949], [9.85, 10.17, 22.538], [1.474, 3.55, 22.54], [1.951, 8.646, 24.493], [10.496, 8.605, 20.503], [9.77, 1.062, 15.508], [0.596, 6.921, 24.253], [1.693, 6.81, 22.554], [9.865, 1.746, 21.156], [6.073, 7.232, 20.51], [2.391, 5.068, 20.715], [1.862, 5.026, 24.562], [6.393, 4.166, 16.552], [10.322, 5.29, 14.412], [4.549, 7.455, 12.715], [8.568, 4.706, 19.435], [5.576, 6.024, 16.618], [8.69, 5.238, 22.794], [7.697, 4.217, 21.164], [0.895, 3.352, 20.437], [0.525, 7.743, 17.713], [3.733, 9.719, 19.386], [2.993, 5.171, 22.854], [0.482, 3.383, 24.234], [4.504, 0.835, 20.597], [8.352, 8.538, 23.199], [9.866, 1.418, 24.521], [5.719, 1.909, 19.087], [10.067, 5.021, 21.014], [7.328, 3.466, 18.267], [7.349, 10.331, 23.197], [3.78, 4.827, 19.173], [9.886, 5.209, 24.574], [7.034, 0.795, 17.789], [5.366, 8.386, 22.416], [7.378, 6.803, 22.205], [2.673, 5.785, 17.564], [3.912, 6.762, 23.914], [4.278, 0.019, 23.101], [9.725, 10.468, 18.71], [3.11, 8.427, 20.848], [1.015, 9.654, 17.532], [6.634, 1.973, 22.557], [5.087, 3.526, 20.184], [0.658, 10.268, 24.127], [7.856, 8.492, 17.697], [4.664, 6.612, 19.116], [2.77, 2.445, 16.91], [8.083, 3.172, 15.62], [0.538, 5.884, 16.663], [2.984, 6.954, 14.867], [4.722, 3.618, 17.739], [1.255, 3.799, 16.002], [1.918, 6.875, 12.342], [8.439, 4.545, 14.096], [5.382, 8.5, 16.06], [1.807, 10.268, 19.295], [7.656, 8.973, 21.04], [9.167, 1.896, 17.301], [1.246, 9.417, 15.56], [10.026, 2.846, 10.885], [6.52, 9.355, 13.033], [7.282, 0.104, 15.131], [7.873, 3.217, 11.584], [0.862, 6.892, 20.297], [2.237, 3.361, 18.853], [5.431, 0.23, 16.068], [1.392, 3.746, 13.818]]}, "structure_after_r2SCAN": {"cell_angstrom": [10.5, 10.5, 30.0], "elements": "O O Si Si Si O O O Si O O Si O O Si O Si O Si Si O O O O O Si O Si O O O O Si O Si Si O O Si O O O O Si O O O O O O Si O O Si O O O O O O Si O Si O Si Si O O O Si Si O O O O O O O Hf O O Hf O Hf O Hf Hf O Hf O Hf Hf O O Hf O O O Hf O O O O O O Hf O O Hf O O Hf O O Hf O Hf O Hf O Hf Hf Hf O Hf O Hf O O O Hf O O O O O O O O O Hf O O Hf O O Ce O Ce O O O O Ce O O O Ce O Ce O O O Ce O Dy Dy", "tags": "11100011100110011011101000011110000000100010011110101111001111101011100022111121112122111221121122212221122111211111211112212211121212112211111211111111111111111111111", "positions_angstrom": [[1.165, 0.872, 13.592], [9.778, 0.827, 10.603], [0.78, 6.25, 11.346], [5.177, 0.056, 7.061], [10.236, 8.836, 7.447], [8.065, 0.122, 8.76], [5.206, 2.669, 15.468], [1.65, 2.379, 10.43], [10.045, 1.088, 13.83], [1.141, 4.42, 7.84], [4.697, 5.555, 5.88], [5.094, 3.409, 14.001], [9.083, 10.409, 13.258], [2.021, 5.082, 5.476], [1.091, 3.98, 6.274], [2.692, 9.216, 13.37], [5.832, 8.266, 12.119], [6.965, 6.523, 7.024], [9.122, 10.078, 9.855], [4.586, 4.036, 9.384], [1.132, 6.289, 9.725], [5.476, 10.496, 8.624], [8.139, 6.773, 9.435], [4.266, 1.364, 6.662], [8.49, 2.088, 7.031], [3.159, 6.142, 6.006], [2.283, 10.496, 5.69], [5.167, 0.06, 10.196], [0.611, 4.673, 11.725], [3.569, 3.678, 13.612], [4.277, 1.014, 17.927], [9.384, 10.019, 6.651], [2.674, 8.983, 6.204], [4.204, 9.258, 6.781], [2.622, 1.268, 6.674], [8.585, 3.684, 6.687], [8.774, 4.814, 7.868], [2.877, 6.382, 7.593], [2.803, 1.632, 9.6], [6.706, 0.15, 6.454], [2.934, 7.616, 5.322], [1.292, 8.655, 7.036], [8.126, 8.226, 14.62], [8.154, 0.487, 7.182], [1.854, 2.555, 6.096], [8.401, 9.043, 10.84], [3.257, 4.925, 9.619], [5.952, 2.534, 12.925], [5.463, 3.822, 10.708], [9.471, 7.399, 7.254], [6.401, 2.669, 11.384], [7.084, 4.106, 6.096], [3.063, 9.023, 17.53], [7.784, 9.706, 14.02], [6.188, 1.194, 10.755], [5.373, 9.071, 10.78], [10.009, 3.853, 5.841], [5.543, 4.683, 8.244], [3.616, 0.514, 10.45], [9.761, 6.875, 11.52], [8.357, 7.432, 10.898], [6.063, 4.716, 14.312], [2.109, 10.297, 14.447], [2.164, 1.002, 8.234], [3.024, 7.629, 13.371], [2.068, 5.464, 8.656], [3.276, 0.652, 15.163], [3.958, 2.612, 8.98], [9.952, 2.584, 13.078], [8.352, 6.4, 7.886], [6.032, 5.204, 6.77], [10.206, 9.215, 9.027], [9.238, 3.492, 22.943], [1.732, 10.353, 22.324], [7.013, 1.054, 20.217], [7.271, 6.43, 19.325], [7.013, 7.136, 11.78], [10.088, 5.709, 18.426], [3.174, 8.753, 22.773], [1.109, 1.339, 17.155], [1.842, 1.851, 20.869], [7.735, 9.9, 19.089], [9.816, 8.837, 24.588], [5.841, 3.873, 21.954], [1.762, 1.758, 24.249], [2.943, 1.716, 22.586], [7.137, 7.563, 16.237], [4.854, 5.888, 21.654], [3.917, 7.326, 16.781], [3.992, 3.535, 22.739], [8.549, 1.574, 22.738], [0.401, 0.274, 20.723], [8.055, 5.724, 16.052], [6.673, 4.909, 23.483], [5.878, 10.528, 21.707], [5.599, 9.22, 19.448], [9.629, 7.187, 22.702], [7.075, 7.9, 24.514], [5.8, 6.773, 23.562], [9.827, 3.209, 18.824], [9.743, 10.328, 22.448], [1.367, 3.709, 22.449], [1.843, 8.804, 24.403], [10.319, 8.774, 20.41], [9.789, 1.307, 15.38], [0.489, 7.079, 24.163], [1.586, 6.968, 22.464], [9.789, 1.904, 21.05], [5.936, 7.38, 20.428], [2.264, 5.248, 20.62], [1.755, 5.184, 24.472], [6.273, 4.268, 16.481], [10.325, 5.315, 14.353], [4.541, 7.496, 12.738], [8.437, 4.827, 19.341], [5.576, 6.147, 16.589], [8.582, 5.396, 22.704], [7.599, 4.347, 21.078], [0.786, 3.498, 20.356], [0.606, 7.836, 17.748], [3.654, 9.879, 19.307], [2.886, 5.329, 22.764], [0.374, 3.541, 24.143], [4.417, 0.979, 20.498], [8.245, 8.696, 23.109], [9.758, 1.576, 24.431], [5.66, 2.037, 19.03], [9.953, 5.185, 20.894], [7.218, 3.554, 18.19], [7.242, 10.49, 23.107], [3.69, 4.942, 19.145], [9.779, 5.367, 24.484], [6.943, 0.875, 17.726], [5.259, 8.544, 22.326], [7.258, 6.952, 22.107], [2.606, 5.883, 17.483], [3.804, 6.92, 23.824], [4.17, 0.177, 23.011], [9.618, 10.614, 18.558], [3.056, 8.582, 20.766], [0.94, 9.766, 17.46], [6.511, 2.118, 22.471], [5.009, 3.658, 20.105], [0.55, 10.426, 24.037], [7.905, 8.553, 17.663], [4.502, 6.784, 18.952], [2.732, 2.523, 16.878], [7.99, 3.271, 15.584], [0.586, 5.961, 16.609], [2.968, 7.038, 14.893], [4.624, 3.757, 17.661], [1.391, 3.92, 15.831], [1.916, 6.875, 12.346], [8.402, 4.674, 14.106], [5.388, 8.616, 16.054], [1.707, 10.348, 19.24], [7.509, 9.093, 20.955], [9.037, 1.964, 17.232], [1.139, 9.525, 15.476], [10.052, 2.866, 10.804], [6.494, 9.412, 13.034], [7.27, 0.233, 15.106], [7.931, 3.21, 11.235], [0.708, 7.048, 20.202], [2.143, 3.538, 18.782], [5.367, 0.322, 16.011], [1.432, 3.782, 13.688]]}, "notes_on_the_results": {"known_limit": "Where our DFT code holds a lanthanide's 4f shell in the core, it uses pslibrary's PAW files with an added f projector. That projector was set by agreement with VASP, so a repeat in VASP isn't wholly independent. "}, "run_times": ["melt and quench of 2 cells with the learned potential PET-MAD, 64 runs (167 atoms): 2,269 to 6,037 s each on 4 vCPUs (AMD EPYC, Intel Xeon).", "r²SCAN relaxation in our DFT code, 127 runs (167 atoms): 453 to 4,989 s each on 16 vCPUs (AMD EPYC, Intel Xeon).", "HSE06 single point in our DFT code, 4 runs (167 atoms): 740 to 1,771 s each on 16 vCPUs (Intel Xeon).", "r²SCAN relaxation in our DFT code, with no result as it passed its time limit: 21,604 s on 16 vCPUs (Intel Xeon)."]}